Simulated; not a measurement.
{"formula": "CuBSe2", "space_group": "Pna2_1", "property": "point defect", "of": {"defect": "Br on Se's site", "site": ["Se", "4a", 0.0577, 0.6044, 0.6558]}, "method": {"name": "r²SCAN supercell at one k-point, searched from several starting structures in PBEsol, corrected for its size, and set against HSE06's band edges", "program": "VASP 6.6.1, with our DFT code for the band edges and the permittivity, and pydefect 0.10.1 for the correction"}, "notes": ["Br₂ is taken as no richer than at 1000 K and 1 bar, and all else is at 0 K.", "The remaining notes are on the crystal's structure and ground state.", "r²SCAN puts Cu's and Ag's filled d levels too high, so such a compound's gap is typically 0.6 to 1.1 eV too narrow, and can close."], "caution": "Some of these results are doubtful; see the notes after them.", "values": {"host_band_gap_eV": 2.6, "stable_charges": [1, 0, -1], "transition_levels": [{"charges": "+1/0", "above_valence_band_eV": 1.36, "below_conduction_band_eV": 1.25}, {"charges": "0/-1", "above_valence_band_eV": 1.88, "below_conduction_band_eV": 0.73}], "formation_energy_with_fermi_level_at_valence_band_top_eV": {"+1": 1.34, "0": 2.7, "-1": 4.57}, "formation_energy_with_fermi_level_in_mid_gap_eV": 2.64, "growth_for_these_energies": {"favours_the_defect": "most", "chemical_potentials_from_elements_at_0_K_eV": {"Br": -1.08, "Se": -0.31}, "in_equilibrium_with": ["the phases into which the crystal would decompose, in its place", "Br₂ gas at 1000 K and 1 bar", "solid BSe from our own calculations", "solid B₇Se₃ from our own calculations"]}, "unpaired_electrons": {"+1": 0, "0": 1, "-1": 0}, "capture_of_a_carrier": {"charge_before": 0, "captures": "hole", "zero_phonon_line_eV": 1.36, "relaxation_energy_eV": 0.15, "mean_phonon_energy_meV": 39, "huang_rhys_factor": 3.8, "classical_barrier_to_nonradiative_capture_eV": 2.49, "emission_peak_if_radiative_eV": 1.21, "emission_width_at_300_K_eV": 0.22}}, "structure": {"cell": {"a": 6.137, "b": 7.381, "c": 5.986}, "sites": [["Cu", "4a", 0.0876, 0.1257, 0], ["B", "4a", 0.0647, 0.6266, 0.0084], ["Se", "4a", 0.0577, 0.6044, 0.6558], ["Se", "4a", 0.1072, 0.144, 0.607]], "relaxed_in": "r²SCAN", "starting_structure": "a calculated one from the Alexandria database"}, "ground_state": {"method": "r²SCAN", "program": "our DFT code", "energy_above_hull_meV_per_atom": 44, "magnetic_order": "none"}, "notes_on_the_results": {"notes": ["Charges from +1 to −1 were calculated, in a supercell of 64 atoms whose images lie 11.3 Å apart. There, at one mean-value k-point, away from Γ, VASP relaxed 13 defect structures with PBEsol, and then, with r²SCAN, the best at each charge that the defect held. A relaxation stops, often at its first step in the second functional, once it is predicted to gain under 4 meV more in the first or 8 meV in the second, and that gain is counted. One that runs out of steps may have up to 50 meV left. The size correction (after Kumagai and Oba) uses a static permittivity of 9.3 to 9.8 by axis. Of two sites it is on the one that is lowest at a charge of +1, by 0.00 eV in PBEsol. Its other charges were started only there, and on another site its levels may differ.", "Aligned by the mean electrostatic potential, HSE06's valence-band top lies 0.55 eV below r²SCAN's, and its conduction-band bottom 0.19 eV above r²SCAN's, whose gap is 1.86 eV with the supercell's settings. Unless it is said below, a deep level stays put while those edges move, so its depth changes by that edge's shift.", "At a charge of +1, it has 1 B at 2.06 Å and 2 Cu at 2.51 Å, where Se had 2 B at 2.06 to 2.12 Å and 2 Cu at 2.37 Å (of which 1 B is now 2.86 Å away). At a charge of 0, with one unpaired electron and 59% of the atoms' spin on one B, it has 1 B at 2.04 Å and 2 Cu at 2.49 Å, where Se had 2 B at 2.06 to 2.12 Å and 2 Cu at 2.37 Å (of which 1 B is now 2.83 Å away). At a charge of −1, it has 1 B at 2.06 Å and 2 Cu at 2.48 to 2.55 Å, where Se had 2 B at 2.06 to 2.12 Å and 2 Cu at 2.37 Å (of which 1 B is now 3.37 Å away), and one B atom has moved 1.1 Å away from the defect's site.", "These energies put the crystal 44 meV per atom above its competing phases of other formulas, so it is taken as level with them, which narrows the chemical potentials' range or fixes them.", "At a charge of 0 the defect can capture a hole from the valence-band top, which frees 1.36 eV. The atoms then move, by 2.0 amu^½ Å in mass-weighted distance, and give 0.15 eV to phonons, so the emission peaks at 1.21 eV. Of that relaxation, 0.02 eV is the correction for the cell's size, mostly for the ions' polarisation beyond it. The motion and its forces are only those within the cell. By the forces that set off that motion, the phonons' mean energy is 39 meV, and so the Huang–Rhys factor is 3.8. That makes the band 0.18 eV wide at half its height in the cold, and 0.22 eV at 300 K. The two states' parabolas cross 2.5 eV up, which is the classical barrier to capture without light. Any error in HSE06's gap passes into these energies. Stiff modes rule the phonons' mean energy, so the Huang–Rhys factor is a lower bound. In our tests in GaN, this method's emission peaks were 0.15 to 0.9 eV too low.", "Only the nearest neighbours are listed, so longer bonds may be left out. HSE06 often makes so wide a gap too narrow, by a few tenths of an eV or, in the widest, by over 2 eV, so levels may lie further from one edge or both than is given, and one just inside the true gap may be missed. The edges' error also passes into the formation energies of charged states, and of those with a shallow or localised carrier.", "Another form of this crystal is 2 meV per atom lower, so this one may be unstable to a distortion that this supercell can't hold."], "on_the_method": {"known_error": "Twenty donors' levels were 0.15 eV from measured ones on average, but the seven deeper than 0.1 eV were 0.4 off and the worst 1.4; formation energies were 0.5 eV off for Schottky and Frenkel pairs, nearly all in halides, and a like calculation of neutral oxygen vacancies was 0.8 eV off."}}, "run_times": {"this_property": ["Our DFT code, r²SCAN single point (16 atoms, 36 k-points): 13 s on 4 vCPUs (AMD EPYC).", "Our DFT code, HSE06 single point with band energies (16 atoms, 32 k-points, bands at 4 k-points): 2.3 min on 16 vCPUs (AMD EPYC).", "Our DFT code, r²SCAN single point with band energies (16 atoms, 64 k-points, bands at 4 k-points): 21 s on 4 vCPUs (AMD EPYC).", "Our DFT code, r²SCAN DFPT Γ-point phonons, permittivity and Born charges with their ground state (16 atoms, 72 k-points, further k-points of its own for the field's response): 2.1 min on 16 vCPUs (AMD EPYC).", "pydefect, finite-size charge corrections, 18 runs: 2 to 3 s each on 4 vCPUs (AMD EPYC), summing to 39 s.", "Its runs, timed or not, include those on the perfect crystal, and any on an element, but not those behind its hull of competing phases."]}}